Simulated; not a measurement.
{"formula": "LiSrPu2N4", "space_group": "Cmcm", "property": "electric field gradients and quadrupole couplings", "method": {"name": "r²SCAN", "program": "dft", "known_error": "In our tests on 74 crystals, none a known magnet or with a U, 83 quadrupole couplings lay typically 10% from the measured ones, but small ones can be far off, and in four salts with nearly degenerate d orbitals Fe's Mössbauer splittings were mostly 1.6 to 3 times too large."}, "notes": ["The gradients are for atoms at rest. Vzz is the tensor's principal value of largest size. A coupling is the size of eQVzz/h, for the isotope's tabulated quadrupole moment Q (Stone, IAEA, INDC(NDS)-0833, 2021). A site's number counts its element's sites in the structure's order.", "Spin–orbit coupling is left out, which can move the gradients at and beside Pu. In our tests it moved some heavy elements' by next to nothing, and Bi's in Bi₂Se₃ by over half.", "The gradients are those of the magnetic state, whose order, uneven filling of the orbitals or slight distortion can give a site a gradient or an asymmetry that the structure's symmetry forbids. Where it makes a site's atoms differ, the largest is given. An NQR line leaves out the hyperfine field of that order, which would split it.", "The remaining notes are on the crystal's structure and ground state.", "A partly filled 5f shell has several states in r²SCAN, and a calculation can end in one that is up to 0.1 eV per atom above the lowest, with another gap and another ranking of the magnetic orders. In our tests, r²SCAN's volumes for metals with moments on plutonium ran from 6% too small to 10% too large.", "The ground state's moments on plutonium are the spins alone, without the orbital moments that spin–orbit coupling brings. The real moments on plutonium, and their order, may be quite different, and in many such metals they vanish.", "DFT can miss strong correlation in the 5f bands of plutonium, so the real states at the Fermi level may be quite different.", "r²SCAN can give a metal moments that are too large, or that the real one lacks, and can choose the wrong order."], "caution": "Some of these results are doubtful; see the notes after them.", "structure": {"cell": {"a": 3.543, "b": 11.473, "c": 11.262}, "sites": [["Li", "4c", 0, 0.1714, 0.25], ["Sr", "4c", 0, 0.9014, 0.25], ["Pu", "8f", 0, 0.3673, 0.5582], ["N", "4a", 0, 0, 0], ["N", "4c", 0, 0.5771, 0.25], ["N", "8f", 0, 0.2571, 0.1016]], "relaxed_in": "r²SCAN", "starting_structure": "a calculated one from the Alexandria database"}, "values": {"sites": {"Li": {"Vzz_1e21_V_per_m2": 0.04, "asymmetry": 0.86, "isotope": "7Li", "quadrupole_coupling_size_MHz": 0.041, "highest_NQR_line_MHz": 0.023}, "Sr": {"Vzz_1e21_V_per_m2": -2.52, "asymmetry": 0.23, "isotope": "87Sr", "quadrupole_coupling_size_MHz": 18.6, "highest_NQR_line_MHz": 3.08}, "Pu": {"Vzz_1e21_V_per_m2": null}, "N1": {"Vzz_1e21_V_per_m2": 1.61, "asymmetry": 0.12, "Vzz_axis": "at 82° to its shortest bond (to Pu)", "isotope": "14N", "quadrupole_coupling_size_MHz": 0.796, "highest_NQR_line_MHz": 0.622}, "N2": {"Vzz_1e21_V_per_m2": -0.17, "asymmetry": 0.0, "Vzz_axis": "along c", "isotope": "14N", "quadrupole_coupling_size_MHz": 0.083, "highest_NQR_line_MHz": 0.062}, "N3": {"Vzz_1e21_V_per_m2": 1.1, "asymmetry": 0.7, "Vzz_axis": "at 85° to its shortest bond (to Li)", "isotope": "14N", "quadrupole_coupling_size_MHz": 0.546, "highest_NQR_line_MHz": 0.505}}}, "ground_state": {"method": "r²SCAN", "program": "dft", "energy_above_hull_meV_per_atom": 0, "magnetic_order": "antiferromagnetic", "kind_of_order_is_decided_in_this_method": false}, "notes_on_the_results": {"notes": ["In 10²¹ V/m², Vzz comes out as +36.4 (asymmetry 0.33) at Pu. That isn't given as a value, since the f shell may be partly filled, and this calculation can't be relied on for which of its orbitals are filled.", "At N2, a coarser mesh of k-points changes the gradient by 8%.", "By Löwdin's projections, N1's p orbital along the axis of Vzz holds 1.32 electrons, and the two across it 1.34 each on average; N2's p orbital along the axis of Vzz holds 1.30 electrons, and the two across it 1.40 each on average; N3's p orbital along the axis of Vzz holds 1.33 electrons, and the two across it 1.35 each on average. These counts move charge from anions to cations, so they compare only between sites with like neighbours, and to about 0.03 electron. In our tests an imbalance of under 0.2 electron followed the gradient poorly.", "At Li and Sr, a coarser mesh of k-points may change the gradient by up to a quarter, or by 0.04 × 10²¹ V/m² where it is small.", "Where the asymmetry is near 1, Vzz's sign and axis say little.", "The remaining notes are on the crystal's structure and ground state.", "The magnetic order is undecided, since the lowest states are too close to rank with confidence.", "Spin–orbit coupling takes the ground state's density of states at the Fermi level from 0.20 to 0.34 per eV per atom."]}, "run_times": {"this_property": ["r²SCAN single point with electric field gradients (32 atoms, 264 k-points, spin-polarised): 5.8 min on 32 vCPUs (AMD EPYC).", "r²SCAN single point with electric field gradients (32 atoms, 126 k-points, spin-polarised): 6.7 min on 16 vCPUs (AMD EPYC).", "r²SCAN single point (32 atoms, 240 k-points, spin-polarised): 5.1 min on 32 vCPUs (AMD EPYC).", "Together these used 7.6 vCPU-hours."]}}